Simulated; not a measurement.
{"formula": "K4CrO4(NO3)2", "space_group": "P2_1/c", "property": "refractive index and optical absorption", "method": {"name": "r²SCAN by independent particles, moved to HSE06's gap, without excitons, local fields, phonons or spin–orbit coupling", "program": "dft", "known_error": "In our tests on 54 crystals with direct gaps over 1.2 eV, it missed the refractive index measured below the gap by 3% on average, while Abbe numbers were about a quarter too high, and absorption near the edge was often only half the measured."}, "notes": ["The nitrate ion also absorbs light near 4.1 eV, by an excitation within the ion, which a band gap leaves out (in water at 303 nm: Holliman et al., 2017, Sci. Rep. 7, 11105).", "The chromate ion also absorbs light below this gap, by an excitation within the ion, so the gap is no edge of absorption. The onsets and the Abbe number are then too high, and the index too low.", "The onsets share the error of HSE06's gap. We have no test on chromates, and in our tests on 35 oxides of other early transition metals with wide gaps, HSE06 lay 1.0 eV above the measured edge of absorption on average.", "The remaining notes are on the crystal's structure and ground state.", "In a chromate or an alkali metal's vanadate, the gap in r²SCAN can be too wide, as four were by 15 to 23% in our tests."], "values": {"refractive_index_at_long_wavelengths": 1.68, "electronic_permittivity": 2.81, "refractive_index_at_589_nm": 1.71, "refractive_index_at_589_nm_by_polarisation": {"at 7° from a": 1.67, "along b": 1.72, "nearly perpendicular to the ab plane": 1.74}, "birefringence_at_long_wavelengths": 0.067, "birefringence_at_589_nm": 0.071, "abbe_number": 28, "onset_of_direct_absorption_at_1_per_μm_eV": 4.78, "onset_above_band_gap_eV": 0.05, "onset_of_direct_absorption_at_10_per_μm_eV": 4.97, "direct_absorption_at_589_nm_per_μm": 0, "efficiency_of_an_ideal_solar_cell_0.5_μm_thick_by_direct_absorption_percent": 0.0}, "structure": {"cell": {"a": 10.083, "b": 11.1, "c": 9.745, "beta": 106.08}, "sites": [["K", "4e", 0.0781, 0.1273, 0.1076], ["K", "4e", 0.0957, 0.6264, 0.1126], ["K", "4e", 0.358, 0.1227, 0.5344], ["K", "4e", 0.3623, 0.6164, 0.5318], ["Cr", "4e", 0.2052, 0.6158, 0.8089], ["N", "4e", 0.1488, 0.1285, 0.7969], ["N", "4e", 0.4946, 0.1427, 0.2292], ["O", "4e", 0.1407, 0.6172, 0.6347], ["O", "4e", 0.1406, 0.501, 0.8755], ["O", "4e", 0.1434, 0.2265, 0.8588], ["O", "4e", 0.1488, 0.1279, 0.6681], ["O", "4e", 0.1526, 0.0311, 0.8625], ["O", "4e", 0.1631, 0.7415, 0.875], ["O", "4e", 0.373, 0.6009, 0.846], ["O", "4e", 0.3927, 0.5881, 0.2304], ["O", "4e", 0.4191, 0.1278, 0.1034], ["O", "4e", 0.4561, 0.2129, 0.3109]], "relaxed_in": "r²SCAN", "starting_structure": "a measured one from the Crystallography Open Database"}, "ground_state": {"method": "r²SCAN", "program": "dft", "energy_above_hull_meV_per_atom": 0, "magnetic_order": "none"}, "notes_on_the_results": {"notes": ["Every transition is moved up by 1.33 eV, which makes the least direct gap 4.74 eV, as in HSE06. That is also its band gap, to within 0.02 eV.", "The transition across r²SCAN's least direct gap, at Γ, is forbidden or nearly so: its Kane energy 2|p|²/m is under 0.01 eV. The first transition at that point whose mean Kane energy is 1 eV or more lies 0.36 eV higher.", "The polarisations' onsets lie close together: their spread, from where one reaches 1 per μm to where all do, is 0.05 eV.", "Up to 12 eV, the mean ε₂, smoothed by 0.1 eV, has 5 peaks, of which the lowest in energy and the most prominent are 4.0 at 5.1 eV, 8.4 at 7.0 eV, 3.0 at 8.2 eV and 2.2 at 10.0 eV."]}, "run_times": {"this_property": ["HSE06 single point with band energies (68 atoms, 6 k-points, bands at 7 k-points): 1.9 min on 32 vCPUs (Intel Xeon).", "r²SCAN single point with independent-particle optics (68 atoms, 16 k-points, 8-point k-mesh for the optics, 476 bands, k·p interpolation between the k-points): 46 s on 16 vCPUs (AMD EPYC).", "r²SCAN single point with independent-particle optics (68 atoms, 16 k-points, 1 k-point for the optics, 129 empty bands): 73 s on 16 vCPUs (Intel Xeon).", "Together these used 93 vCPU-minutes."]}}